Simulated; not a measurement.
{"formula": "Ba4TeI4", "space_group": "C2/m", "property": "relaxed structure and formation energy", "method": {"name": "r²SCAN+rVV10", "program": "our DFT code"}, "notes": ["A learned potential took the relaxation's first steps, and DFT finished it. No distortion of lower symmetry was looked for, except any that an order of spins or orbitals brings, so the crystal may be unstable against one.", "The values with spin–orbit coupling rest on a further run, with no atom moved. All the others leave it out. In our tests on six compounds, our DFT code and VASP differed by 0.01 eV per atom on average in the coupling's effect on the formation energy.", "The hull is built from a list of measured and predicted phases of these elements, in the same method. Most of those were relaxed by a learned potential and then loosely by DFT, which in a few left the potential's cell as it was.", "The states at the Fermi level are averaged over about 0.1 eV.", "A label such as Ba1 counts that element's sites, in the structure's order.", "The formation energy is relative to bcc Ba, trigonal Te and solid I₂.", "Our list of phases has no other structure of this formula, so none was compared."], "structure": {"cell": {"a": 15.844, "b": 4.917, "c": 11.94, "beta": 119.48}, "sites": [["Ba", "4i", 0.1936, 0, 0.2968], ["Ba", "4i", 0.3974, 0, 0.0894], ["Te", "2a", 0, 0, 0], ["I", "4i", 0.1884, 0, 0.7803], ["I", "4i", 0.4056, 0, 0.5952]], "relaxed_in": "r²SCAN+rVV10", "before_relaxation": {"source": "a calculated one from the Alexandria database", "space_group": "C2/m", "cell": {"a": 16.209, "b": 4.983, "c": 12.357, "beta": 120.37}, "sites": [["Ba", "4i", 0.1969, 0, 0.2901], ["Ba", "4i", 0.4004, 0, 0.0878], ["Te", "2a", 0, 0, 0], ["I", "4i", 0.1873, 0, 0.7868], ["I", "4i", 0.3969, 0, 0.6018]]}}, "values": {"formation_energy_eV_per_atom": -1.852, "energy_above_hull_meV_per_atom": 29, "cohesive_energy_eV_per_atom": 3.77, "band_gap_eV": 0.0, "states_at_fermi_level_per_eV_per_atom": 0.45, "unenhanced_sommerfeld_coefficient_mJ_per_K2_per_mol_of_atoms": 1.06, "density_g_per_cm3": 4.86, "volume_Å3_per_atom": 44.99, "magnetic_order": "none", "formation_energy_with_spin_orbit_eV_per_atom": -1.839, "band_gap_with_spin_orbit_eV": 0.0, "states_at_fermi_level_with_spin_orbit_per_eV_per_atom": 0.45, "dimensions_of_bonding": 3, "is_polar": false, "nearest_neighbours_Å": {"Ba–Te": 3.36, "Ba–I": 3.48}, "neighbours": {"Ba1": "1 Te at 3.36 Å and 5 I (2 at 3.48 and 3 at 3.49 Å) [BaTeI₅ octahedron, angles 84 to 93°]", "Ba2": "2 Te at 3.40 Å and 4 I (1 at 3.51, 2 at 3.52 and 1 at 3.54 Å) [BaTe₂I₄ octahedron, angles 82 to 95°]", "Te": "6 Ba (2 at 3.36 and 4 at 3.40 Å)", "I1": "5 Ba (2 at 3.48, 2 at 3.52 and 1 at 3.54 Å)", "I2": "4 Ba (3 at 3.49 and 1 at 3.51 Å)"}, "lowest_mixture_of_other_formulas": [{"formula": "BaI2", "space_group": "Pnma", "share_of_atoms": 0.5, "formation_energy_eV_per_atom": -2.096, "structure_is_from": "the Materials Project"}, {"formula": "Ba2TeI", "space_group": "R-3m", "share_of_atoms": 0.444, "formation_energy_eV_per_atom": -1.876, "structure_is_from": "Alexandria"}, {"formula": "Ba", "share_of_atoms": 0.056}], "energy_above_that_mixture_meV_per_atom": 29}, "notes_on_the_results": {"notes": ["Through its 1 Te and 5 I, Ba1 shares edges with 9 Ba, and corners with 4 Ba (Ba–Te/I–Ba 170 to 180°). Through its 2 Te and 4 I, Ba2 shares edges with 10 Ba, and corners with 5 Ba (Ba–Te/I–Ba 170 to 180°).", "The relaxed crystal is itself among the listed phases, one from Alexandria.", "No lower state came from starting with parallel or opposed spins."], "on_the_method": {"known_error": "On compounds with a large volume per atom in our tests, it missed measured formation enthalpies by 0.06 eV per atom and volumes by 1.7% on average. Its competing phases and elements may have used any of our builds. Put on one zero, their energies agreed within 0.13 meV per atom in nine of ten, but about one magnetic run in fifty ended in another state."}}, "run_times": {"relaxation_and_ground_state": ["The learned potential PET-MAD, first guess at the structure, which DFT may not use (9 atoms): 10 s on 4 vCPUs (AMD EPYC).", "Our DFT code, r²SCAN+rVV10 single point (9 atoms, 30 k-points, spin-polarised): 11 s on 4 vCPUs (AMD EPYC).", "Our DFT code, r²SCAN+rVV10 single point, 10 runs (light settings): from 5 s (9 atoms, 108 k-points) to 44 s (18 atoms, 60 k-points, spin-polarised) on 16 vCPUs, summing to 2.3 min.", "Our DFT code, r²SCAN+rVV10 relaxation, 2 runs (9 atoms): 17 s (108 k-points, 6 steps) and 17 s (240 k-points, 4 steps) on 16 vCPUs (AMD EPYC).", "Our DFT code, r²SCAN+rVV10 single point with band energies (9 atoms, 108 k-points, bands at 178 k-points): 23 s on 16 vCPUs (AMD EPYC).", "Our DFT code, r²SCAN+rVV10 single point with density of states (9 atoms, 54 k-points, 432-point k-mesh for the density of states): 18 s on 16 vCPUs (AMD EPYC).", "Our DFT code, r²SCAN+rVV10+SOC single point with density of states (9 atoms, 54 k-points, 432-point k-mesh for the density of states): 31 s on 16 vCPUs (AMD EPYC).", "Together these used 66 vCPU-minutes."]}}